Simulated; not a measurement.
{"formula": "La2RhAgIn", "space_group": "P2_1/m", "property": "relaxed structure and formation energy", "method": {"name": "r²SCAN", "program": "dft", "known_error": "On alloys and other crystals with few anions or none in our tests, it missed measured formation enthalpies by 0.05 eV per atom and volumes by 1.5% on average. Its competing phases and elements may have used any of our builds. Put on one zero, their energies agreed within 0.13 meV per atom in nine of ten, but about one magnetic run in fifty ended in another state."}, "notes": ["A learned potential took the relaxation's first steps, and DFT finished it. No distortion of lower symmetry was looked for, except any that an order of spins or orbitals brings, so the crystal may be unstable against one.", "The hull is built from a list of measured and predicted phases of these elements, in the same method. Most of those were relaxed by a learned potential and then loosely by DFT, which in a few left the potential's cell as it was.", "In our tests the cohesive energies of 22 transition metals missed by 0.4 eV per atom on average, and a compound carries its elements' errors in proportion.", "The states at the Fermi level are averaged over about 0.1 eV.", "A label such as La1 counts that element's sites, in the structure's order.", "The formation energy is relative to double hcp La, fcc Rh, fcc Ag and tetragonal In.", "Our list of phases has no other structure of this formula, so none was compared."], "structure": {"cell": {"a": 7.783, "b": 4.286, "c": 8.426, "beta": 111.47}, "sites": [["La", "2e", 0.0282, 0.25, 0.2249], ["La", "2e", 0.6492, 0.25, 0.3849], ["Rh", "2e", 0.1121, 0.25, 0.6191], ["Ag", "2e", 0.6746, 0.25, 0.8142], ["In", "2e", 0.3441, 0.25, 0.9539]], "relaxed_in": "r²SCAN", "before_relaxation": {"source": "a calculated one from the Alexandria database", "space_group": "P2_1/m", "cell": {"a": 7.781, "b": 4.343, "c": 8.396, "beta": 111.71}, "sites": [["La", "2e", 0.0256, 0.25, 0.2217], ["La", "2e", 0.6503, 0.25, 0.3874], ["Rh", "2e", 0.1089, 0.25, 0.6164], ["Ag", "2e", 0.6761, 0.25, 0.8117], ["In", "2e", 0.3448, 0.25, 0.9548]]}}, "values": {"formation_energy_eV_per_atom": -0.596, "energy_above_hull_meV_per_atom": 56, "cohesive_energy_eV_per_atom": 4.31, "band_gap_eV": 0.0, "states_at_fermi_level_per_eV_per_atom": 0.67, "unenhanced_sommerfeld_coefficient_mJ_per_K2_per_mol_of_atoms": 1.58, "density_g_per_cm3": 7.66, "volume_Å3_per_atom": 26.16, "magnetic_order": "none", "dimensions_of_bonding": 3, "is_polar": false, "nearest_neighbours_Å": {"Rh–In": 2.74, "La–Rh": 2.84, "Ag–In": 2.94}, "neighbours": {"La1": "3 Rh (2 at 2.93 and 1 at 3.14 Å), 3 Ag (2 at 3.26 and 1 at 3.55 Å), 2 In at 3.47 Å and 3 La (1 at 3.67 and 2 at 3.96 Å) [1 more In at 3.92 Å]", "La2": "3 Rh (2 at 2.84 and 1 at 3.42 Å, the nearest two 98° apart), 3 Ag (2 at 3.27 and 1 at 3.55 Å), 3 In (1 at 3.54 and 2 at 3.59 Å) and 3 La (1 at 3.67 and 2 at 3.96 Å)", "Rh": "1 In at 2.74 Å, 6 La at 2.84 to 3.42 Å and 2 Rh at 3.02 Å", "Ag": "3 In (2 at 2.94 and 1 at 3.20 Å) and 6 La (2 at 3.26, 2 at 3.27 and 2 at 3.55 Å)", "In": "1 Rh at 2.74 Å, 3 Ag (2 at 2.94 and 1 at 3.20 Å), 2 In at 3.12 Å and 5 La (2 at 3.47, 1 at 3.54 and 2 at 3.59 Å)"}, "lowest_mixture_of_other_formulas": [{"formula": "LaAgIn", "space_group": "Imm2", "share_of_atoms": 0.6, "formation_energy_eV_per_atom": -0.546, "structure_is_from": "Alexandria"}, {"formula": "LaRh", "space_group": "P6_3/mmc", "share_of_atoms": 0.4, "formation_energy_eV_per_atom": -0.812, "structure_is_from": "Alexandria"}], "energy_above_that_mixture_meV_per_atom": 56}, "notes_on_the_results": {"notes": ["No lower state came from starting with parallel or opposed spins."]}, "run_times": {"relaxation_and_ground_state": ["The learned potential PET-MAD, first guess at the structure, which DFT may not use (10 atoms): 21 s on 4 vCPUs (AMD EPYC).", "r²SCAN single point, 4 runs (10 atoms): from 16 s (140 k-points, light settings) to 22 s (36 k-points, spin-polarised) on 4 vCPUs (AMD EPYC), summing to 76 s.", "r²SCAN single point, 9 runs: from 9 s to 34 s (both of those: 10 atoms, 120 k-points, spin-polarised, light settings) on 16 vCPUs, summing to 2.7 min.", "r²SCAN relaxation (10 atoms, 144 k-points, 6 steps): 20 s on 16 vCPUs (AMD EPYC).", "r²SCAN single point with band energies (10 atoms, 180 k-points, bands at 226 k-points): 27 s on 16 vCPUs (AMD EPYC).", "Together these used 63 vCPU-minutes."]}}